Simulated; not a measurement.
{"property": "formation energy and charge levels of a defect in a 2D semiconductor or insulator", "host": "monolayer PtSe₂ (1T)", "formula": "PtSe2", "defect": "Li on a site of Pt", "symbol": "Li_Pt", "series": ["Atoms on a site of Pt, in monolayer PtSe₂, with what is put in changing", "Monolayers with Li on the site of a cation, with the host changing"], "method": "Plane-wave PAW DFT in our DFT code, on a free-standing monolayer that repeats only in its plane, with no symmetry and no vibrations. r²SCAN+rVV10 made 89 rough relaxations in a cell of 36 sites at one k-point, from different sites, remade bonds, random moves and net spins, and from the lowest neutral shapes among 120 relaxations in a learned potential. The search had no starts from the learned potential PET-MAD. In 3,051 other cases its starts gave a neutral form over 0.1 eV (4% of a typical gap) below the other first starts' in 1.0%, and such a form of another defect in 2.4%. That test covered only neutral states. r²SCAN+rVV10 relaxed the lowest few at each charge in the main cell of 75 sites at Γ, and HSE06, which has no dispersion here, relaxed the lowest few of those, and each charge's shape at the next. r²SCAN+rVV10 also tried HSE06's lowest. rev-vdW-DF2 relaxed only r²SCAN+rVV10's lowest, or failing that HSE06's. Each of these three functionals has its own lattice, which is held. Forces were brought under 0.025 eV/Å. The charges from −2 to +2 were tried. The screened hybrid is a single point on HSE06's structure. It is r²SCAN with a share of exact exchange that follows the sheet's calculated screening, from 6% at short range to 100% at long range. Spin–orbit coupling is only in the values that name it, which are single points with any moment along the normal. Each listed charge's lowest state in the main cell was tested by our DFT code's search for lower electronic states. A charged cell is corrected to a lone defect by our own form of the dielectric-slab correction (after Komsa and others, Phys. Rev. X 4, 031044), with r²SCAN+rVV10's static polarisabilities and the far atoms' potentials.", "lab_check_and_known_error": "This kind missed its lab check for levels, sites and ionisation energies, and passed it for the type of doping. The levels were measured by tunnelling in Mo and W dichalcogenides on substrates, while these sheets are free, and are themselves uncertain by 0.1 to 0.35 eV. With spin–orbit shifts added, HSE06's one-electron levels missed 21 measured depths by 0.30 eV on average (14% of the gap, against a mark of 10%), mostly by being shallower, and ordered 87% of clearly different pairs rightly. Its charge transition levels missed 12 by 0.29 eV (15%), the screened hybrid's by 0.27 (14%), and both ordered only 55% rightly. HSE06 had the measured type of doping in 24 of 26 cases, and the site, shape or spin in 10 of 14, some of them measured on thicker crystals, and two hosts' ionisation energies missed by 3% on average. Before doubtful measurements were set aside those were 25 of 29, 10 of 15 and, for three hosts, 6%. No formation energy was checked against a measurement. In r²SCAN+rVV10, and mostly in Mo and W dichalcogenides, a cell about twice as large moved formation energies and levels by 0.02 eV on average (under 1% of the mean energy or gap), though a shallow carrier's can move by 0.2. In that functional VASP repeated 49 formation energies to 0.02 eV on average (0.7% of their mean size), and 99 levels to under 0.01 eV (0.3% of the gap). In 59 cases from across this kind, a search with three times the starts found an HSE06 state that was over 0.1 eV lower (4% of a typical gap) at 10 of 195 charges, by up to 0.85 eV, though at none in a Mo or W dichalcogenide.", "definitions": "A defect counts as named while its guests stay near their sites and no other atom leaves its own by most of a bond. Other defects of the same atoms, such as swaps, weren't searched in full. Charge transition levels are thermodynamic, between the lowest shapes and spins found at each charge, and include the weakly screened energy of charging a sheet in vacuum. Of the band gaps, only the screened hybrid's and G₀W₀'s have that energy too, so a level just beyond another method's edge (a negative depth) can be inside a free sheet's gap. The screened hybrid's depths can be a few tenths of an eV too large, as its gap is mostly wider than G₀W₀'s and lacks spin–orbit coupling. A substrate or a dielectric would narrow the gap, and make donors and acceptors shallower. A carrier spreads over the cell if its mean weight on the outer half of the atoms is over 60% of that on all. A charge that is only such a carrier isn't counted, and a method that doesn't hold a charge has no value for its levels. A defect that is positive at mid-gap acts as a donor, and one that is negative as an acceptor, while a neutral one may still be a deep trap. There two charges are given where a level lies within 0.1 eV, and a neutral defect's spread carrier counts as given up. The screening length is 2π times the in-plane polarisability. One-electron levels are Kohn–Sham eigenvalues above that method's valence band, aligned by the far atoms with no charge correction. They're among the ten bands on either side of the last filled one, less those that spread over the cell. Without spin or spin–orbit coupling each holds two electrons. HSE06's solid reservoirs have r²SCAN+rVV10's cells, which are scaled to its own minimum unless they hold layers, chains or molecules. In a limit that is rich in one of the host's elements, the monolayer sets the other's, and no further compound is considered. A method in which the monolayer is unstable against its elements has no such limits. Heights count from the bent sheet, and nearest atoms are in Å from the defect's middle, with z along the normal. Moments are Hirshfeld's. A small v is a vacancy.", "notes": ["HSE06 suits metals poorly, so its formation energies that rest on metallic Pt are less sure, though the levels don't rest on that. In HSE06, r²SCAN+rVV10 and rev-vdW-DF2 that metal has a cohesion of about 4.9, 6.1 and 5.9 eV an atom.", "Li_Pt(+1) is counted, in r²SCAN+rVV10 and the runs that start from it, with a net spin of 2 μB (but nearer 0 with spin–orbit coupling, where it's free).", "Li_Pt(+1) has another spin within 0.05 eV in HSE06, so its spin is undecided.", "Li_Pt(+1) has opposed moments in HSE06, which favours them, so it may be a broken-symmetry stand-in for the true spin state. Its largest moment is 0.6 μB there, and 0.4 in r²SCAN+rVV10.", "Li_Pt(-1) ended with other moments in r²SCAN+rVV10 with spin–orbit coupling than it started with.", "Li_Pt(-2) has its Li 0.02 Å from the site in r²SCAN+rVV10, from which rev-vdW-DF2 starts, against HSE06's 0.26.", "In HSE06 the level to the charge +2 lies well inside the valence band, and isn't listed.", "In HSE06 the charge +1 is stable over less than 0.15 eV, which is within the method's error.", "In HSE06 the charge -2 is stable over less than 0.15 eV, which is within the method's error."], "host_values": {"lattice_constants_Å": {"HSE06": [3.692], "r²SCAN+rVV10": [3.684], "rev-vdW-DF2": [3.719]}, "bonds_in_HSE06_Å": {"Pt–Se": [2.5]}, "band_gap_eV": {"HSE06": 1.98, "screened hybrid": 2.47, "r²SCAN+rVV10": 1.57, "rev-vdW-DF2": 1.3, "r²SCAN+rVV10 with spin–orbit coupling": 1.4, "G₀W₀ from r²SCAN, on HSE06's structure": 2.35}, "valence_band_from_the_vacuum_eV": {"HSE06": -6.13, "screened hybrid": -6.44, "r²SCAN+rVV10": -5.95, "rev-vdW-DF2": -5.86, "r²SCAN+rVV10 with spin–orbit coupling": -5.75}, "static_screening_length_in_r²SCAN+rVV10_Å": 45.9, "formation_energy_eV_per_formula_unit": {"HSE06": -1.55, "r²SCAN+rVV10": -1.06, "rev-vdW-DF2": -0.88}}, "formation_energy_when_neutral_eV": {"caution": "Some of these results are doubtful; see the notes after them.", "from bcc Li and fcc Pt": {"HSE06": 2.05, "r²SCAN+rVV10": 1.57, "rev-vdW-DF2": 1.32}, "on the two limits": "They are lower bounds, since a guest's own compounds with the host's elements may form first, which can raise them by several eV.", "Pt-rich, with Li from bcc Li": {"HSE06": 2.05, "r²SCAN+rVV10": 1.57, "rev-vdW-DF2": 1.32}, "Se-rich, with Li from bcc Li": {"HSE06": 0.5, "r²SCAN+rVV10": 0.5, "rev-vdW-DF2": 0.44}, "notes_on_the_results": {"caution": ["The defect overlaps its images, so this value depends on the cell's size. In r²SCAN+rVV10 it moves by +0.15 eV from Γ to the zone's boundary."]}}, "charge_with_the_Fermi_level_at_mid_gap": {"HSE06": "0 or -1", "screened hybrid": "0 or -1", "r²SCAN+rVV10": "0 or -1", "rev-vdW-DF2": "0 or -1"}, "charges_stable_within_the_gap": {"HSE06": [1, 0, -1, -2], "screened hybrid": [1, 0, -1, -2]}, "charge_transition_levels": [{"transition": "(+1/0)", "caution": "Some of these results are doubtful; see the notes after them.", "from_the_vacuum_eV": {"HSE06": -6.0, "screened hybrid": -5.99, "r²SCAN+rVV10": -5.93, "rev-vdW-DF2": -5.89, "r²SCAN+rVV10 with spin–orbit coupling": -5.89}, "above_the_valence_band_eV": {"HSE06": 0.13, "screened hybrid": 0.45, "r²SCAN+rVV10": 0.02, "rev-vdW-DF2": -0.03, "r²SCAN+rVV10 with spin–orbit coupling": -0.14}, "below_the_conduction_band_eV": {"HSE06": 1.85, "screened hybrid": 2.02, "r²SCAN+rVV10": 1.55, "rev-vdW-DF2": 1.34, "r²SCAN+rVV10 with spin–orbit coupling": 1.54}, "notes_on_the_results": {"caution": ["At the charge +1, r²SCAN+rVV10 has another shape or spin than HSE06, and rev-vdW-DF2 starts from that."]}}, {"transition": "(0/-1)", "from_the_vacuum_eV": {"HSE06": -5.06, "screened hybrid": -5.18, "r²SCAN+rVV10": -5.2, "rev-vdW-DF2": -5.18, "r²SCAN+rVV10 with spin–orbit coupling": -5.22}, "above_the_valence_band_eV": {"HSE06": 1.07, "screened hybrid": 1.26, "r²SCAN+rVV10": 0.75, "rev-vdW-DF2": 0.68, "r²SCAN+rVV10 with spin–orbit coupling": 0.53}, "below_the_conduction_band_eV": {"HSE06": 0.91, "screened hybrid": 1.21, "r²SCAN+rVV10": 0.83, "rev-vdW-DF2": 0.62, "r²SCAN+rVV10 with spin–orbit coupling": 0.87}}, {"transition": "(-1/-2)", "from_the_vacuum_eV": {"HSE06": -4.19, "screened hybrid": -4.22, "r²SCAN+rVV10": -4.18, "rev-vdW-DF2": -4.18, "r²SCAN+rVV10 with spin–orbit coupling": -4.19}, "above_the_valence_band_eV": {"HSE06": 1.94, "screened hybrid": 2.22, "r²SCAN+rVV10": 1.77, "rev-vdW-DF2": 1.68, "r²SCAN+rVV10 with spin–orbit coupling": 1.56}, "below_the_conduction_band_eV": {"HSE06": 0.04, "screened hybrid": 0.25, "r²SCAN+rVV10": -0.19, "rev-vdW-DF2": -0.38, "r²SCAN+rVV10 with spin–orbit coupling": -0.16}}], "agreement_of_the_methods": "HSE06, r²SCAN+rVV10 and rev-vdW-DF2 agree on the sign of the formation energy from the elements, and span 0.73 eV, or 36% of the largest. HSE06, screened hybrid, r²SCAN+rVV10 and rev-vdW-DF2 agree on its charge at mid-gap, though a level lies close to there. From the vacuum, the 4 functionals' (+1/0) levels span 0.11 eV, or 6% of HSE06's gap. From the vacuum, the 4 functionals' (0/-1) levels span 0.14 eV, or 7% of HSE06's gap. From the vacuum, the 4 functionals' (-1/-2) levels span 0.04 eV, or 2% of HSE06's gap.", "states": [{"charge": 1, "method": "HSE06", "net_spin_μB": 0, "structure": "One Li lies 0.75 Å along the normal and 0.87 Å sideways from a site of Pt, with 5 Se at 2.44 (×2), 2.59, 2.71 and 2.89 Å and 2 Pt at 3.00 and 3.16 Å. From it, that site's other neighbours are 1 Se at 3.75 Å. Of the host's atoms, these have drawn together: Se–Se from 3.37 to 2.44 Å. The sheet bends by 0.2 Å across the cell.", "largest_moments_μB": ["Se 0.61", "Se -0.41", "Se -0.10", "Pt -0.07", "Se -0.07", "Pt 0.06", "Se 0.06"], "Bader_charges_e": ["Li +0.87"], "one_electron_levels_in_the_gap_eV": {"HSE06": ["0.08: up, filled, 84% on Se, 13% on Pt", "0.71: up, empty, 79% on Se, 18% on Pt", "1.53: up, empty, 75% on Se, 23% on Pt", "0.87: down, empty, 84% on Se, 15% on Pt", "1.54: down, empty, 75% on Se, 23% on Pt"], "r²SCAN+rVV10 with spin–orbit coupling": ["0.04: filled", "0.07: filled", "0.25: empty", "0.33: empty", "0.84 (×2): empty"]}, "charge_correction_eV": 0.73, "nearest_atoms": ["Li -0.03 0.43 -0.83", "Se -1.48 -1.42 0.84", "Se -0.09 -2.27 -0.98", "Se 2.26 0.81 -1.55", "Se -2.21 0.93 -1.83", "Se 0.02 1.93 1.28", "Se 2.14 -1.50 1.54", "Pt -1.80 2.77 -0.18", "Pt 1.91 2.80 -0.06", "Se 0.08 3.87 -1.42", "Pt 1.82 -3.53 0.16", "Pt -3.58 -0.44 -0.25", "Pt 3.74 -0.40 0.06", "Pt -1.88 -3.72 -0.03"], "next_states_found": [{"higher_by_eV": {"HSE06": 0.01}, "net_spin_μB": 2, "structure": "One Li lies 0.66 Å along the normal and 0.88 Å sideways from a site of Pt, with 5 Se at 2.46 (×2), 2.57, 2.73 and 2.91 Å and 2 Pt at 3.03 and 3.07 Å. From it, that site's other neighbours are 1 Se at 3.69 Å. Of the host's atoms, these have drawn together: Se–Se from 3.37 to 2.45 Å. The sheet bends by 0.2 Å across the cell."}, {"higher_by_eV": {"HSE06": 0.15}, "net_spin_μB": 0, "structure": "One Li lies 0.68 Å along the normal and 0.79 Å sideways from a site of Pt, with 5 Se at 2.45, 2.49, 2.52, 2.65 and 2.85 Å and 1 Pt at 3.01 Å. From it, that site's other neighbours are 1 Se at 3.53 Å. Of the host's atoms, these have drawn together: Se–Se from 3.37 to 2.45 Å. The sheet bends by 0.2 Å across the cell."}]}, {"charge": 0, "method": "HSE06", "net_spin_μB": 1, "structure": "One Li lies 0.65 Å along the normal and 0.80 Å sideways from a site of Pt, with 5 Se at 2.42, 2.46 (×2), 2.67 and 2.87 Å and 2 Pt at 3.07 and 3.15 Å. From it, that site's other neighbours are 1 Se at 3.54 Å. Of the host's atoms, these have drawn together: Se–Se from 3.37 to 2.44 Å. The sheet bends by 0.2 Å across the cell.", "largest_moments_μB": ["Se 0.50", "Se 0.14"], "Bader_charges_e": ["Li +0.86"], "one_electron_levels_in_the_gap_eV": {"HSE06": ["0.17: up, filled, 83% on Se, 13% on Pt", "0.25: up, filled, 83% on Se, 15% on Pt", "1.58: up, empty, 75% on Se, 23% on Pt", "0.13: down, filled, 85% on Se, 12% on Pt", "0.28: down, filled, 80% on Se, 16% on Pt", "1.00: down, empty, 83% on Se, 15% on Pt", "1.59: down, empty, 76% on Se, 23% on Pt"], "r²SCAN+rVV10 with spin–orbit coupling": ["0.10: filled", "0.18: filled", "0.24: filled", "0.54: empty", "0.87 (×2): empty"]}, "nearest_atoms": ["Li 0.00 0.00 -0.73", "Se 0.83 2.24 0.86", "Se 2.24 1.44 -0.97", "Se 0.74 -2.15 -1.56", "Se -1.52 1.61 -1.78", "Se -1.24 -0.76 1.25", "Se 2.60 -0.89 1.50", "Pt -3.00 0.37 -0.17", "Pt -1.15 -2.86 -0.08", "Pt 4.26 0.40 0.15", "Se -3.00 -1.80 -1.40", "Pt -1.08 3.52 -0.23", "Pt 2.53 -2.86 0.04", "Pt 2.60 3.72 -0.04"], "next_states_found": [{"higher_by_eV": {"HSE06": 0.18}, "net_spin_μB": 3, "structure": "One Li lies 0.57 Å along the normal and 0.47 Å sideways from a site of Pt, with 4 Se at 2.48 (×2), 2.67 and 2.73 Å. From it, that site's other neighbours are 2 Se at 3.00 Å."}, {"higher_by_eV": {"HSE06": 0.22}, "net_spin_μB": 1, "structure": "One Li lies 0.63 Å along the normal and 0.42 Å sideways from a site of Pt, with 4 Se at 2.48 (×2), 2.59 and 2.81 Å. From it, that site's other neighbours are 2 Se at 2.99 Å. Its moments are opposed (a broken-symmetry state), so this isn't a true gap between multiplets."}]}, {"charge": -1, "method": "HSE06", "net_spin_μB": 2, "structure": "One Li lies 0.71 Å along the normal from a site of Pt, with 6 Se at 2.54 (×3) and 2.96 (×3) Å.", "largest_moments_μB": ["Se 0.46", "Se 0.46", "Se 0.46"], "Bader_charges_e": ["Li +0.87"], "one_electron_levels_in_the_gap_eV": {"HSE06": ["0.24 (×2): up, filled, 83% on Se, 13% on Pt", "0.21 (×3): down, filled, 86% on Se, 11% on Pt", "1.11 (×2): down, empty, 82% on Se, 16% on Pt"], "r²SCAN+rVV10 with spin–orbit coupling": ["0.02 (×2): filled", "0.10 (×2): filled", "0.32 (×2): filled", "0.53 (×2): empty"]}, "charge_correction_eV": 0.77, "nearest_atoms": ["Li 0.00 0.00 -0.80", "Se -1.87 -1.08 1.23", "Se 0.00 2.16 1.23", "Se 1.87 -1.08 1.23", "Se 2.10 1.21 -1.57", "Se 0.00 -2.42 -1.57", "Se -2.10 1.21 -1.57", "Pt 1.84 3.18 -0.06", "Pt -1.83 -3.18 -0.06", "Pt -1.84 3.18 -0.07", "Pt 1.84 -3.18 -0.06", "Pt 3.68 0.00 -0.06", "Pt -3.67 0.00 -0.07"], "next_states_found": [{"higher_by_eV": {"HSE06": 0.05}, "net_spin_μB": 2, "structure": "One Li lies 0.48 Å along the normal and 0.33 Å sideways from a site of Pt, with 5 Se at 2.51, 2.53, 2.58 (×2) and 2.81 Å. From it, that site's other neighbours are 1 Se at 3.10 Å."}, {"higher_by_eV": {"HSE06": 0.06}, "net_spin_μB": 0, "structure": "One Li lies 0.65 Å sideways from a site of Pt, with 6 Se at 2.41 (×2), 2.68 (×2) and 2.79 (×2) Å and 1 Pt at 3.10 Å. Of the host's atoms, these have drawn together: Se–Se from 3.37 to 2.46 Å."}]}, {"charge": -2, "method": "HSE06", "net_spin_μB": 1, "structure": "One Li lies 0.24 Å along the normal and 0.11 Å sideways from a site of Pt, with 6 Se at 2.61, 2.64, 2.66, 2.68, 2.71 and 2.93 Å.", "largest_moments_μB": ["Se 0.40", "Se 0.11", "Se 0.06", "Se 0.05"], "Bader_charges_e": ["Li +0.88"], "one_electron_levels_in_the_gap_eV": {"HSE06": ["0.01: up, filled, 87% on Se, 11% on Pt", "0.19: up, filled, 87% on Se, 9% on Pt", "0.40: up, filled, 86% on Se, 11% on Pt", "0.51 (×2): up, filled, 80% on Se, 15% on Pt", "0.25: down, filled, 89% on Se, 7% on Pt", "0.43: down, filled, 84% on Se, 12% on Pt", "0.48: down, filled, 84% on Se, 13% on Pt", "0.66: down, filled, 82% on Se, 15% on Pt", "1.07: down, empty, 80% on Se, 16% on Pt"], "r²SCAN+rVV10 with spin–orbit coupling": ["0.04: filled", "0.12: filled", "0.29 (×2): filled", "0.40 (×2): filled", "0.50: filled", "0.57: filled", "0.73: empty"]}, "charge_correction_eV": 3.1, "nearest_atoms": ["Li 0.00 0.00 0.28", "Se -0.11 -2.17 -1.28", "Se 1.84 1.21 -1.31", "Se 1.98 -1.13 1.53", "Se -0.09 2.38 1.42", "Se -2.11 -1.11 1.45", "Se -2.07 1.22 -1.40", "Pt 3.58 0.07 0.06", "Pt 1.75 -3.13 0.08", "Pt -3.75 0.06 -0.02", "Pt -1.92 3.25 -0.02", "Pt 1.76 3.28 0.03", "Pt -1.95 -3.15 0.05"]}], "lowest_neutral_shapes_of_the_search": [{"method": "r²SCAN+rVV10, roughly, in the small cell", "above_the_lowest_eV": 0.0, "net_spin_μB": 1, "structure": "One Li lies 0.48 Å along the normal and 0.72 Å sideways from a site of Pt, with 5 Se at 2.43, 2.46, 2.49, 2.63 and 2.72 Å and 1 Pt at 3.08 Å. From it, that site's other neighbours are 1 Se at 3.43 Å. Of the host's atoms, these have drawn together: Se–Se from 3.40 to 2.51 Å. The sheet bends by 0.1 Å across the cell."}, {"method": "r²SCAN+rVV10, roughly, in the small cell", "above_the_lowest_eV": 0.04, "net_spin_μB": 1, "structure": "One Li lies 0.06 Å along the normal and 0.07 Å sideways from a site of Pt, with 6 Se at 2.60 (×3), 2.61, 2.76 and 2.91 Å."}, {"method": "r²SCAN+rVV10, roughly, in the small cell", "above_the_lowest_eV": 0.31, "net_spin_μB": 1, "structure": "One Se lies 0.93 Å along the normal and 0.24 Å sideways from a site of Pt, with 2 Se at 2.41 Å and 1 Li at 2.50 Å. From it, that site's other neighbours are 3 Se at 3.41 (×2) and 3.70 Å. One Li lies 1.55 Å along the normal from a site of Pt, with 4 Se at 2.49 (×3) and 2.51 Å. A site of Se is empty, and around it Pt–Pt is 3.70 Å, against 3.68 Å in the perfect sheet. Those two sites are 2.51 Å apart."}], "run_times": ["r²SCAN+rVV10 single point in our DFT code (36 atoms): 16 s on 4 vCPUs (AMD EPYC).", "r²SCAN+rVV10 rough relaxations of the search, up to eight in turn, in our DFT code, 22 runs (36 atoms): 52 to 2,096 s each on 4 vCPUs (AMD EPYC 9755).", "relaxations with a learned potential, and not DFT (36 atoms): 7 s on one shared H100.", "r²SCAN+rVV10 single point in our DFT code, 7 runs (75 atoms): 33 to 217 s each on 16 vCPUs (AMD EPYC, AMD EPYC 9755).", "r²SCAN+rVV10 relaxation in our DFT code, 16 runs (75 atoms): 135 to 580 s each on 16 vCPUs (AMD EPYC 9755, Intel Xeon 6975P-C).", "HSE06 single point in our DFT code (75 atoms): 15 s on one H200.", "HSE06 relaxation in our DFT code, 29 runs (75 atoms): 13 to 42 s each on one H100.", "HSE06 search for a lower electronic state in our DFT code, 7 runs (75 atoms): 25 to 46 s each on one H100.", "r²SCAN+rVV10 search for a lower electronic state in our DFT code, 8 runs (75 atoms): 327 to 3,874 s each on 16 vCPUs (AMD EPYC 9755).", "screened hybrid single point in our DFT code (75 atoms): 23 s on one H200.", "screened hybrid single point with a search for a lower electronic state in our DFT code, 5 runs (75 atoms): 77 to 95 s each on one H100.", "rev-vdW-DF2 single point in our DFT code (75 atoms): 21 s on 16 vCPUs (AMD EPYC).", "rev-vdW-DF2 relaxation with a search for a lower electronic state in our DFT code, 5 runs (75 atoms): 202 to 395 s each on 16 vCPUs (AMD EPYC 9755).", "r²SCAN+rVV10 spin–orbit single point in our DFT code (75 atoms): 12 s on one H100.", "r²SCAN+rVV10 spin–orbit single point with a search for a lower electronic state in our DFT code, 5 runs (75 atoms): 27 to 61 s each on one H100."]}